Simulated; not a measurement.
{"formula": "Ge2TeS2", "space_group": "Cc", "property": "infrared spectrum", "method": {"name": "r²SCAN+rVV10, from the harmonic vibrations at Γ and the Born charges, with the response to a field in r²SCAN", "program": "dft", "known_error": "In our tests of r²SCAN on 200 measured infrared and Raman lines of 41 crystals, half of the frequencies were within 1.6% and nine in ten within 7%, soft ones worst, but no intensity was compared with a measurement."}, "notes": ["By symmetry, the optical modes are 13A′ + 14A″, seen in both Raman and infrared spectra.", "Only a few kinds of bond are examined in naming a mode's motion, so it may also stretch others.", "The lines are at their harmonic, transverse frequencies. Stability away from Γ wasn't calculated. Intensities are areas, averaged over directions and for a mole of the formula as it's written. A relative one has the largest as 100. Brackets give the direction of the field that is absorbed. Only the main shares of the kinetic energy are given.", "The values leave out spin–orbit coupling.", "The remaining notes are on the crystal's structure and ground state.", "The gap in r²SCAN+rVV10 is typically 20 to 30% too narrow, by our tests."], "caution": "Some of these results are doubtful; see the notes after them.", "values": {"infrared_active_lines": 27, "strongest_line_cm-1": 277, "its_intensity_km_per_mol": 545, "total_intensity_km_per_mol": 1369, "highest_polar_longitudinal_frequency_cm-1": 417, "lines": [{"frequency_cm-1": 40, "symmetry": "A′ (⊥ b)", "relative_intensity": 0, "raman_active": true, "kinetic_energy": "Ge 50%, Te 28%, S 23%"}, {"frequency_cm-1": 46, "symmetry": "A″ (∥ b)", "relative_intensity": 0, "raman_active": true, "kinetic_energy": "Te 66%, S 22%"}, {"frequency_cm-1": 58, "symmetry": "A′ (⊥ b)", "relative_intensity": 0, "raman_active": true, "kinetic_energy": "Te 49%, Ge 30%, S 22%"}, {"frequency_cm-1": 71, "symmetry": "A″ (∥ b)", "relative_intensity": 1, "raman_active": true, "kinetic_energy": "Ge 58%, S 28%"}, {"frequency_cm-1": 79, "symmetry": "A′ (⊥ b)", "relative_intensity": 0, "raman_active": true, "kinetic_energy": "Ge 57%, S 22%, Te 21%"}, {"frequency_cm-1": 81, "symmetry": "A″ (∥ b)", "relative_intensity": 0, "raman_active": true, "kinetic_energy": "Ge 36%, S 34%, Te 30%"}, {"frequency_cm-1": 89, "symmetry": "A′ (⊥ b)", "relative_intensity": 7, "raman_active": true, "kinetic_energy": "S 50%, Te 40%"}, {"frequency_cm-1": 90, "symmetry": "A″ (∥ b)", "relative_intensity": 0, "raman_active": true, "kinetic_energy": "Ge 46%, Te 40%"}, {"frequency_cm-1": 110, "symmetry": "A″ (∥ b)", "relative_intensity": 0, "raman_active": true, "kinetic_energy": "Ge 62%, S 30%"}, {"frequency_cm-1": 117, "symmetry": "A′ (⊥ b)", "relative_intensity": 0, "raman_active": true, "kinetic_energy": "Ge 63%, S 22%"}, {"frequency_cm-1": 121, "symmetry": "A″ (∥ b)", "relative_intensity": 5, "raman_active": true, "kinetic_energy": "Ge 41%, Te 37%, S 22%"}, {"frequency_cm-1": 145, "symmetry": "A′ (⊥ b)", "relative_intensity": 2, "raman_active": true, "kinetic_energy": "S 39%, Ge 37%, Te 24%"}, {"frequency_cm-1": 146, "symmetry": "A″ (∥ b)", "relative_intensity": 3, "raman_active": true, "kinetic_energy": "S 47%, Ge 31%, Te 22%"}, {"frequency_cm-1": 187, "symmetry": "A″ (∥ b)", "relative_intensity": 1, "raman_active": true, "kinetic_energy": "Ge 56%, Te 26%, S 18%"}, {"frequency_cm-1": 191, "symmetry": "A′ (⊥ b)", "relative_intensity": 20, "raman_active": true, "kinetic_energy": "Ge 53%, Te 24%, S 23%"}, {"frequency_cm-1": 215, "symmetry": "A′ (⊥ b)", "relative_intensity": 20, "raman_active": true, "kinetic_energy": "Ge 49%, S 40%"}, {"frequency_cm-1": 223, "symmetry": "A″ (∥ b)", "relative_intensity": 5, "raman_active": true, "kinetic_energy": "S 73%, Ge 25%", "motion": "stretches Ge–S"}, {"frequency_cm-1": 227, "symmetry": "A′ (⊥ b)", "relative_intensity": 9, "raman_active": true, "kinetic_energy": "Ge 55%, S 33%"}, {"frequency_cm-1": 250, "symmetry": "A″ (∥ b)", "relative_intensity": 1, "raman_active": true, "kinetic_energy": "Ge 72%"}, {"frequency_cm-1": 276, "symmetry": "A′ (⊥ b)", "relative_intensity": 31, "raman_active": true, "kinetic_energy": "S 75%, Ge 25%", "motion": "stretches Ge–S"}, {"frequency_cm-1": 277, "symmetry": "A″ (∥ b)", "relative_intensity": 100, "raman_active": true, "kinetic_energy": "S 63%, Ge 36%", "motion": "stretches Ge–S"}, {"frequency_cm-1": 301, "symmetry": "A′ (⊥ b)", "relative_intensity": 15, "raman_active": true, "kinetic_energy": "S 70%, Ge 30%", "motion": "stretches Ge–S"}, {"frequency_cm-1": 303, "symmetry": "A″ (∥ b)", "relative_intensity": 2, "raman_active": true, "kinetic_energy": "S 73%, Ge 26%", "motion": "stretches Ge–S"}, {"frequency_cm-1": 339, "symmetry": "A″ (∥ b)", "relative_intensity": 8, "raman_active": true, "kinetic_energy": "S 70%, Ge 30%", "motion": "stretches Ge–S"}, {"frequency_cm-1": 355, "symmetry": "A′ (⊥ b)", "relative_intensity": 4, "raman_active": true, "kinetic_energy": "S 72%, Ge 27%", "motion": "stretches Ge–S"}, {"frequency_cm-1": 404, "symmetry": "A″ (∥ b)", "relative_intensity": 0, "raman_active": true, "kinetic_energy": "S 74%, Ge 26%", "motion": "stretches Ge–S"}, {"frequency_cm-1": 410, "symmetry": "A′ (⊥ b)", "relative_intensity": 14, "raman_active": true, "kinetic_energy": "S 71%, Ge 29%", "motion": "stretches Ge–S"}]}, "structure": {"cell": {"a": 9.668, "b": 14.206, "c": 6.706, "beta": 135.03}, "sites": [["Ge", "4a", 0, 0.0596, 0], ["Ge", "4a", 0.229, 0.2313, 0.1463], ["Te", "4a", 0.3291, 0.4151, -0.0218], ["S", "4a", 0.3203, 0.0742, 0.2941], ["S", "4a", 0.4578, 0.2965, 0.6099]], "relaxed_in": "r²SCAN+rVV10", "starting_structure": "a calculated one from the Alexandria database"}, "ground_state": {"method": "r²SCAN+rVV10", "program": "dft", "energy_above_hull_meV_per_atom": 159, "magnetic_order": "none"}, "notes_on_the_results": {"notes": ["The Born charges, as means over directions and each element's atoms, are 2.11 for Ge, −0.39 for Te and −1.92 for S. A line's dipole needn't follow from the mean Born charges, since their principal values run from 0.91 to 3.57 for Ge, from −1.52 to 0.80 for Te and from −3.47 to −0.55 for S.", "The stiffness against its softest strain is too small, or too uncertain, to tell whether the structure is mechanically stable."]}, "run_times": {"this_property": ["r²SCAN+rVV10 finite-difference Γ-point phonons with their ground state (10 atoms, 48 k-points): 5.6 min on 4 vCPUs (AMD EPYC).", "r²SCAN DFPT permittivity and Born charges with their ground state (10 atoms, 48 k-points, further k-points of its own for the field's response): 26 s on 16 vCPUs (AMD EPYC).", "Together these used 29 vCPU-minutes."]}}